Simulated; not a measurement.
{"formula": "C18H15AlCl3P", "space_group": "P-1", "property": "spin–orbit splittings at the band edges", "method": {"name": "r²SCAN with spin–orbit coupling", "program": "dft", "known_error": "In our tests on 11 semiconductors with no atom heavier than tellurium, r²SCAN's split-off energies were typically 5% under the measured ones (in Carrier and Wei, arXiv:cond-mat/0403409), while its gaps are usually too narrow, and its spin splittings have had only one test against measurement (Sakano et al., arXiv:1205.3005)."}, "notes": ["The bands, and so the gap, were made self-consistent with spin–orbit coupling, with no atom moved.", "The crystal has an inversion, which with time reversal keeps every level twofold, so no band's spins are split.", "Coordinates of k are in the reciprocal axes of the conventional cell.", "The remaining notes are on the crystal's structure and ground state.", "In a crystal of molecules, the gap in r²SCAN+rVV10 was typically 35 to 45% narrower than by G₀W₀ in our tests."], "values": {"r²SCAN_gap_without_the_coupling_eV": 4.15, "r²SCAN_gap_with_the_coupling_eV": 4.15, "valence_top_at": "near k = (−0.25, 0.08, 0.08)", "conduction_bottom_at": "zone-boundary point k = (0, 0.5, −0.5)", "valence_spin_splitting_meV": 0, "valence_spin_splitting_coefficient_α_eV_Å": 0, "conduction_spin_splitting_meV": 0, "conduction_spin_splitting_coefficient_α_eV_Å": 0}, "structure": {"cell": {"a": 9.419, "b": 9.871, "c": 10.136, "alpha": 105.75, "beta": 91.43, "gamma": 97.06}, "sites": [["Al", "2i", 0.1701, 0.1605, 0.3498], ["C", "2i", 0.0452, 0.6983, 0.8504], ["C", "2i", 0.0994, 0.7341, 0.9868], ["C", "2i", 0.133, 0.5983, 0.3059], ["C", "2i", 0.138, 0.6709, 0.7434], ["C", "2i", 0.1921, 0.7332, 0.3847], ["C", "2i", 0.2143, 0.4864, 0.284], ["C", "2i", 0.2373, 0.2582, 0.04], ["C", "2i", 0.2461, 0.7428, 0.0155], ["C", "2i", 0.2624, 0.1179, 0.9856], ["C", "2i", 0.2876, 0.3622, 0.9759], ["C", "2i", 0.2836, 0.678, 0.7731], ["C", "2i", 0.3379, 0.082, 0.868], ["C", "2i", 0.3321, 0.7564, 0.4401], ["C", "2i", 0.3381, 0.7148, 0.909], ["C", "2i", 0.3624, 0.3251, 0.858], ["C", "2i", 0.3555, 0.5103, 0.3398], ["C", "2i", 0.3877, 0.1853, 0.8043], ["C", "2i", 0.4144, 0.6451, 0.4168], ["P", "2i", 0.1423, 0.3056, 0.1944], ["H", "2i", 0.0234, 0.5809, 0.2636], ["H", "2i", 0.0283, 0.7572, 0.0702], ["H", "2i", 0.097, 0.6441, 0.6371], ["H", "2i", 0.1276, 0.8193, 0.4028], ["H", "2i", 0.2241, 0.0367, 0.0348], ["H", "2i", 0.2692, 0.4714, 0.0183], ["H", "2i", 0.2883, 0.7723, 0.1214], ["H", "2i", 0.3544, 0.6569, 0.6894], ["H", "2i", 0.3575, 0.9732, 0.8263], ["H", "2i", 0.3777, 0.8614, 0.5018], ["H", "2i", 0.4009, 0.4056, 0.8082], ["H", "2i", 0.4188, 0.4228, 0.3234], ["H", "2i", 0.4466, 0.157, 0.7125], ["H", "2i", 0.4523, 0.7227, 0.9321], ["H", "2i", 0.4756, 0.3364, 0.5413], ["Cl", "2i", -0.0112, 0.0021, 0.3058], ["Cl", "2i", 0.1778, 0.3078, 0.5475], ["Cl", "2i", 0.3701, 0.0802, 0.3116]], "relaxed_in": "r²SCAN+rVV10", "starting_structure": "a measured one from the Crystallography Open Database"}, "ground_state": {"method": "r²SCAN+rVV10", "program": "dft", "energy_above_hull_meV_per_atom": 146, "magnetic_order": "none"}, "notes_on_the_results": {"notes": ["Without the coupling, neither edge is a threefold level that lies clear of the other bands, so no split-off energy is given."]}, "run_times": {"this_property": ["r²SCAN single point, 2 runs (76 atoms): 11 s (12 k-points) and 49 s (48 k-points) on 16 vCPUs (Intel Xeon).", "r²SCAN single point with band energies, 3 runs (76 atoms, 12 k-points): from 31 s (bands at 15 k-points) to 61 s (bands at 83 k-points) on 16 vCPUs (Intel Xeon), summing to 2.2 min.", "r²SCAN+SOC single point with band energies (76 atoms, 12 k-points, with a search for the band edges over many further k-points): 51 s on 16 vCPUs (Intel Xeon).", "Together these used 65 vCPU-minutes."]}}